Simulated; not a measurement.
{"formula": "BaAgSeBr", "space_group": "R-3m", "property": "one free layer's structure and bands, and the energy to peel it off the crystal", "method": {"name": "r²SCAN+rVV10, with HSE06 for the gap that is marked so", "program": "dft", "known_error": "In our tests its exfoliation energies lay within the wide scatter of measurements for three crystals and 35% under the one measurement for a fourth, the gaps of 11 monolayers were on average a fifth narrower than tunnelling spectra give on a substrate (which itself narrows them), and the ionisation energies of three dichalcogenides were within 0.15 eV of the usual values on a substrate, so that with the narrow gaps their affinities came out 0.4 to 0.6 eV too large, while wide-gap BN's ionisation energy was 1.5 eV too small. Those tests were all without HSE06."}, "notes": ["The layer's values leave out spin–orbit coupling.", "The shortest contact between the crystal's layers is Br–Br.", "The layer was relaxed with about 14 Å of vacuum between its images, keeping its symmetry, and wasn't tested for distortions or unstable vibrations. Its cell is converged to about 0.3% by its stress, with any steps made between relaxations in fixed cells.", "The space group and the ground state are the bulk crystal's, as are the sizes of the errors in the later notes, though their warnings about the method hold for the layer too.", "The remaining notes are on the crystal's structure and ground state.", "r²SCAN+rVV10 puts Cu's and Ag's filled d levels too high, so such a compound's gap is typically 0.6 to 1.1 eV too narrow, and can close."], "caution": "Some of these results are doubtful; see the notes after them.", "structure": {"free_layer": {"layer_group_in_its_standard_setting": "p-3m1", "cell": {"a": 4.604, "b": 4.604, "gamma": 120.0}, "columns": ["element", "x", "y", "height_Å"], "atoms": [["Ag", 0.3333, 0.6667, -0.944], ["Ag", 0.6667, 0.3333, 0.944], ["Ba", 0.0, 0.0, -3.662], ["Ba", 0.0, 0.0, 3.662], ["Se", 0.6667, 0.3333, -1.786], ["Se", 0.3333, 0.6667, 1.786], ["Br", 0.3333, 0.6667, -5.395], ["Br", 0.6667, 0.3333, 5.395]], "relaxed_in": "r²SCAN+rVV10"}, "bulk_crystal": {"cell": {"a": 4.633, "c": 40.244}, "sites": [["Ag", "6c", 0, 0, 0.1902], ["Ba", "6c", 0, 0, 0.4096], ["Se", "6c", 0, 0, 0.1225], ["Br", "6c", 0, 0, 0.2991]], "relaxed_in": "r²SCAN+rVV10", "starting_structure": "a calculated one from the Alexandria database"}}, "values": {"exfoliation_energy_meV_per_Å2": 12.2, "exfoliation_energy_meV_per_atom": 28, "layer_band_gap_eV": 1.99, "layer_gap_is_direct": true, "layer_valence_top_at": "Γ", "layer_conduction_bottom_at": "Γ", "layer_band_gap_hse06_eV": 2.58, "layer_ionisation_energy_eV": 6.21, "layer_electron_affinity_eV": 4.22, "layer_magnetic_order": "none", "layer_thickness_between_outermost_nuclei_Å": 10.79, "layer_strain_when_freed_percent": -0.6, "layer_spacing_in_the_crystal_Å": 13.41, "shortest_contact_between_layers_Å": 3.84}, "ground_state": {"method": "r²SCAN+rVV10", "program": "dft", "energy_above_hull_meV_per_atom": 84, "magnetic_order": "none"}, "notes_on_the_results": {"notes": ["Where the edges lie is less sure than the gap, since other valleys may come close.", "In HSE06, by the DFT code, at the same positions and without spin–orbit coupling, the layer's gap is 2.58 eV, direct or nearly so. The crystal's gap in HSE06 is 2.49 eV."]}, "run_times": {"this_property": ["r²SCAN+rVV10 single point, 8 runs (8 atoms): from 7 s to 19 s (both of those: 50 k-points) on 4 vCPUs (Intel Xeon), summing to 86 s.", "r²SCAN+rVV10 relaxation in a fixed cell, 3 runs (8 atoms, 25 k-points, cell with vacuum, 5 steps): 16 to 17 s each on 4 vCPUs (Intel Xeon), summing to 50 s.", "r²SCAN+rVV10 single point with band energies, 2 runs (8 atoms, 25 k-points, cell with vacuum): 11 s (bands at 6 k-points) and 25 s (bands at 26 k-points) on 4 vCPUs (Intel Xeon).", "HSE06 single point, 2 runs (8 atoms): 14 s (49 k-points) and 17 s (25 k-points, cell with vacuum) on 16 vCPUs (Intel Xeon).", "Together these used 20 vCPU-minutes."]}}